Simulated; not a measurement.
{"formula": "Fe2Co5", "space_group": "R-3m", "property": "magnetic ground state among collinear orders", "method": {"name": "r²SCAN", "program": "dft", "known_error": "On metals of V to Ni other than oxides and halides in our tests, it told rightly whether a magnet has a net moment or is an antiferromagnet in 82 of 96, made strong magnets' net moments 14% too large on average, and gave moments to 13 of 22 that have no magnetic order. Its competing phases and elements may have used any of our builds. Put on one zero, their energies agreed within 0.13 meV per atom in nine of ten, but about one magnetic run in fifty ended in another state."}, "notes": ["The moments are spins alone, and a site's is that within a sphere whose radius is about 0.4 of its atom's shortest bond.", "A label such as Co1 counts that element's sites, in the structure's order.", "Moments that are too large can reverse the polarisation's sign, as they do in iron.", "r²SCAN puts the magnetic metals Cr, Fe and Co too low in energy beside many of their compounds, so one that has been made can seem unstable, most of all where that element is among its competing phases.", "In our tests r²SCAN made most magnetic metals' net moments too large, a few by over half. A weak moment can be several times too large, and even a large one may not be real."], "caution": "Some of these results are doubtful; see the notes after them.", "structure": {"cell": {"a": 3.985, "c": 17.098}, "sites": [["Fe", "6c", 0, 0, 0.4279], ["Co", "3a", 0, 0, 0], ["Co", "6c", 0, 0, 0.1416], ["Co", "6c", 0, 0, 0.2856]], "relaxed_in": "r²SCAN", "starting_structure": "a calculated one from the Alexandria database"}, "values": {"magnetic_order": "ferromagnetic", "kind_of_order_is_decided_in_this_method": true, "net_moment_μB_per_formula_unit": 15.13, "magnetisation_T": 2.25, "site_moments_μB": {"Fe": 2.93, "Co1": 2.1, "Co2": 2.01, "Co3": 1.99}, "spin_polarisation_at_fermi_level_percent": -68, "list_of_orders": [{"order": "parallel spins", "energy_meV_per_magnetic_atom": 0}, {"order": "spins opposed in none of the Co1–Co2 pairs at 2.42 Å, none of the Co3–Fe pairs at 2.44 Å, none of the Co2–Fe pairs at 2.44 Å and all of the Co2–Co2 pairs at 2.46 Å", "energy_meV_per_magnetic_atom": 146}, {"order": "spins opposed in all of the Co1–Co2 pairs at 2.42 Å, none of the Co3–Fe pairs at 2.44 Å, none of the Co2–Fe pairs at 2.44 Å and none of the Co2–Co2 pairs at 2.46 Å", "energy_meV_per_magnetic_atom": 170}, {"order": "Co opposed to Fe (spins opposed in none of the Co1–Co2 pairs at 2.42 Å, all of the Co3–Fe pairs at 2.44 Å, all of the Co2–Fe pairs at 2.44 Å and none of the Co2–Co2 pairs at 2.46 Å)", "energy_meV_per_magnetic_atom": 427}]}, "ground_state": {"method": "r²SCAN", "program": "dft", "energy_above_hull_meV_per_atom": 37}, "notes_on_the_results": {"notes": ["By their coarse meshes of k-points, the list's energies can be several meV off.", "The polarisation is averaged over about 0.1 eV, and is negative since it favours the minority spin.", "Another structure of this formula, one from Alexandria in space group C2/m, lies 26 meV per atom below the crystal.", "This is the lowest state found from 37 collinear starts. The list's distances and energies, per Fe or Co atom, are from rougher runs with fewer k-points, on the structure relaxed from parallel spins. With the two compared states relaxed and with the full k-points, the best other state lies 132 meV per Fe or Co atom higher. The list leaves out further states, from +218 up."]}}